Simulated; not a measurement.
{"formula": "Ba3Bi4O12", "space_group": "Im-3m", "property": "electric field gradients and quadrupole couplings", "method": {"name": "r²SCAN", "program": "dft", "known_error": "In our tests on 74 crystals, 83 quadrupole couplings of various elements lay typically 10% from the measured ones, and within 25% four times in five, though small ones can be far off."}, "notes": ["The gradients are for atoms at rest. Vzz is the tensor's principal value of largest size. A coupling is the size of eQVzz/h, for the isotope's tabulated quadrupole moment Q (Stone, IAEA, INDC(NDS)-0833, 2021, and for Bi arXiv:2503.19488). The gradients are calculated with harder PAW data than usual, which can change the gradients at elements other than Bi by about a tenth.", "Spin–orbit coupling is left out, which can move the gradients at and beside Bi. In our tests it moved some heavy elements' by next to nothing, and Bi's in Bi₂Se₃ by over half."], "caution": "Some of these results are doubtful; see the notes after them.", "structure": {"cell": {"a": 8.556}, "sites": [["Ba", "6b", 0, 0.5, 0.5], ["Bi", "8c", 0.25, 0.25, 0.25], ["O", "24h", 0, 0.2612, 0.2612]], "relaxed_in": "r²SCAN", "starting_structure": "a calculated one from the Alexandria database"}, "values": {"sites": {"Ba": {"Vzz_1e21_V_per_m2": 6.72, "asymmetry": 0.01, "isotope": "137Ba", "quadrupole_coupling_size_MHz": 38.3, "highest_NQR_line_MHz": 19.2}, "Bi": {"Vzz_1e21_V_per_m2": 10.2, "asymmetry": 0.0, "Vzz_axis": "along ⟨111⟩", "isotope": "209Bi", "quadrupole_coupling_size_MHz": 104, "highest_NQR_line_MHz": 17.3}, "O": {"Vzz_1e21_V_per_m2": 15.4, "asymmetry": 0.04, "isotope": "17O", "quadrupole_coupling_size_MHz": 9.53, "highest_NQR_line_MHz": 2.86}}}, "ground_state": {"method": "r²SCAN", "program": "dft", "energy_above_hull_meV_per_atom": 21, "magnetic_order": "none"}, "notes_on_the_results": {"notes": ["Among the atoms of Bi, Vzz lies along 4 different directions.", "By Löwdin's projections, Bi's p orbital along the axis of Vzz holds 0.54 electrons, and the two across it 0.55 each on average. These counts move charge from anions to cations, so they compare only between sites with like neighbours, and to about 0.03 electron. In our tests an imbalance of under 0.2 electron followed the gradient poorly.", "At Ba and O, a coarser mesh of k-points may change the gradient by up to a quarter, or by 0.04 × 10²¹ V/m² where it is small.", "The remaining notes are on the crystal's structure and ground state.", "The crystal's relaxation began in space group Im-3 with 19 atoms in the primitive cell, and ended within 0.03 Å of the higher symmetry of space group Im-3m.", "By the formula's charges, its Bi has a partly filled s shell, so in the real crystal those ions may split into two valences and open a gap. In our tests BaBiO₃, SrBiO₃ and BiO₂ were metals with one Bi site, but had gaps in lower forms with two."]}, "run_times": {"this_property": ["r²SCAN single point with electric field gradients (19 atoms, 9×9×9 k-mesh, 800 eV cutoff): 17 s on 16 vCPUs (AMD EPYC).", "r²SCAN single point with electric field gradients (19 atoms, 256 k-points, 800 eV cutoff): 36 s on 4 vCPUs (AMD EPYC).", "r²SCAN single point (19 atoms, 256 k-points): 19 s on 4 vCPUs (AMD EPYC).", "Together these used 8.2 vCPU-minutes."]}}